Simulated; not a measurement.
{"formula": "SnP2Se3S3", "space_group": "R3", "property": "large polarons", "method": {"name": "r²SCAN+rVV10, by Fröhlich's model and Feynman's solution of it, from the band masses, the Born charges and the vibrations at Γ, with the response to a field in r²SCAN", "program": "dft", "known_error": "In our tests on six simple semiconductors and halides, the electrons' coupling lay within 20% of the value that follows from measurements in five (listed by Devreese, arXiv:cond-mat/0004497) and was half of it in CuCl (whose measured phonon we took from memory), and holes, edges of d or f bands and compounds of Pb, Bi or Po weren't tested."}, "notes": ["Spin–orbit coupling is left out. Where an edge is made of the levels of Sn or Se, other than s levels, it can change that carrier's mass severalfold, and the other values change with the mass.", "Masses are in electron masses, at the polar phonons' energy from each band edge, and α is the Fröhlich coupling. The model leaves out short-range forces, which can trap a carrier whatever its α.", "Here k is in the reciprocal vectors of the cell that is given."], "caution": "Some of these results are doubtful; see the notes after them.", "structure": {"cell": {"a": 6.201, "c": 19.851}, "sites": [["Sn", "3a", 0, 0, 0], ["P", "3a", 0, 0, 0.2784], ["P", "3a", 0, 0, 0.3908], ["Se", "9b", 0.002, 0.3275, 0.7542], ["S", "9b", 0.0284, 0.6873, 0.917]], "relaxed_in": "r²SCAN+rVV10", "starting_structure": "a calculated one, made by putting other elements into a structure from the Materials Project or the Crystallography Open Database and relaxing it with the learned potential PET-OMat"}, "values": {"electron_frohlich_coupling": 0.592, "electron_polaron_binding_meV": 15, "electron_polaron_mass_m_e": 0.34, "hole_frohlich_coupling": 1.01, "hole_polaron_binding_meV": 25, "hole_polaron_mass_m_e": 1.0, "mean_longitudinal_polar_phonon_meV": 25}, "ground_state": {"method": "r²SCAN+rVV10", "program": "dft", "energy_above_hull_meV_per_atom": 8, "magnetic_order": "none"}, "notes_on_the_results": {"notes": ["ε∞ is 7.41 and ε₀ is 11.2, and 1/ε∞ − 1/ε₀, as a mean over directions, is 0.0428. The longitudinal polar modes that screen most lie between 14 and 69 meV. One mean stands for them only roughly.", "Electrons, at Γ: the conductivity mass is 0.30, and α uses ⟨√m⟩² = 0.33. Summed over the polar modes, α is 0.59, and with a mean phonon of 25 meV the length √(ħ/2mω) is 21.7 Å. The polaron is bound by 14.6 meV, and its mass is 0.34. With the band's anisotropy, the coupling is taken to add to the polaron's mass as α = 0.67 would in a round band. By direction and band, the masses run from about 0.23 to 0.82 or more, so one mass stands for them only roughly.", "Holes, at a point near k = (0.31, 0.34, 0.51): the conductivity mass is 0.77, and α uses ⟨√m⟩² = 1.0. Summed over the polar modes, α is 1.01, and with a mean phonon of 24 meV the length √(ħ/2mω) is 12.4 Å. The polaron is bound by 24.9 meV, and its mass is 1.0. With the band's anisotropy, the coupling is taken to add to the polaron's mass as α = 1.42 would in a round band. By direction and band, the masses run from about 0.47 to 11 or more, so one mass stands for them only roughly. Another valley at a point near k = (0, 0, 0.93), 0.14 eV further from the gap, is left out.", "With so narrow a calculated gap, ε∞ and a light band's mass can be far off, and the polarons' values with them.", "The remaining notes are on the crystal's structure and ground state.", "At its size, the gap in r²SCAN+rVV10 is typically 20 to 40% too narrow, by our tests, and can be under half the real one."]}, "run_times": {"this_property": ["r²SCAN+rVV10 finite-difference Γ-point phonons with their ground state (9 atoms, 100 k-points): 84 s on 16 vCPUs (AMD EPYC).", "r²SCAN DFPT permittivity and Born charges with their ground state (9 atoms, 100 k-points, further k-points of its own for the field's response): 6.2 min on 4 vCPUs (AMD EPYC 7R32).", "r²SCAN+rVV10 single point with band energies, 2 runs (9 atoms, 50 k-points): 9 s (bands at 77 k-points) and 20 s (bands at 393 k-points) on 16 vCPUs (AMD EPYC).", "r²SCAN+rVV10 single point with band energies, 6 runs (9 atoms, 50 k-points): from 7 s (bands at 1 k-point) to 11 s (bands at 15 k-points) on 4 vCPUs (AMD EPYC), summing to 50 s.", "Together these used 58 vCPU-minutes."]}}